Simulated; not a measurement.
{"formula": "K2TeO3", "space_group": "P-3", "property": "point defect", "of": {"defect": "C on O's site"}, "method": {"name": "r²SCAN supercell at one k-point, searched from several starting structures in PBEsol, corrected for its size, and set against HSE06's band edges", "program": "VASP 6.6.1, with our DFT code for the band edges and the permittivity, and pydefect 0.10.1 for the correction", "known_error": "Twenty-four acceptors' levels were 0.26 eV from measured ones on average, and mostly too deep; formation energies were 0.5 eV off for Schottky and Frenkel pairs, nearly all in halides, and a like calculation of neutral oxygen vacancies was 0.8 eV off."}, "notes": ["Charges from +4 to −2 were calculated, in a supercell of 72 atoms whose images lie 10.9 Å apart. There, at one mean-value k-point, away from Γ, VASP relaxed 26 defect structures with PBEsol, and then, with r²SCAN, the best at each charge that the defect held. A relaxation stops, often at its first step in the second functional, once it is predicted to gain under 4 meV more in the first or 8 meV in the second, and that gain is counted. One that runs out of steps may have up to 50 meV left. The size correction (after Kumagai and Oba) uses a static permittivity of 5.6 to 7.1 by axis.", "The remaining notes are on the crystal's structure and ground state.", "The gap in r²SCAN is typically 20 to 30% too narrow, by our tests."], "caution": "Some of these results are doubtful; see the notes after them.", "structure": {"cell": {"a": 6.293, "c": 7.045}, "sites": [["K", "1a", 0, 0, 0], ["K", "1b", 0, 0, 0.5], ["K", "2d", "1/3", "2/3", 0.1211], ["Te", "2d", "1/3", "2/3", 0.6419], ["O", "6g", 0.1058, 0.3792, 0.7635]], "relaxed_in": "r²SCAN", "starting_structure": "a measured one from the Crystallography Open Database"}, "values": {"stable_charges": null, "transition_levels": null, "formation_energy_with_fermi_level_at_valence_band_top_eV": null, "formation_energy_with_fermi_level_in_mid_gap_eV": null}, "ground_state": {"method": "r²SCAN", "program": "our DFT code", "energy_above_hull_meV_per_atom": 0, "magnetic_order": "none"}, "notes_on_the_results": {"notes": ["The band edges are HSE06's, by our DFT code, 4.8 eV apart. Aligned by the mean electrostatic potential, HSE06's valence-band top lies 0.59 eV below r²SCAN's, and its conduction-band bottom 0.28 eV above r²SCAN's, whose gap is 3.89 eV with the supercell's settings. These values leave out spin–orbit coupling, which hardly changes the ground state's gap. Unless it is said below, a deep level stays put while those edges move, so its depth changes by that edge's shift.", "The defect's levels aren't settled, since at a charge of +2 a run didn't finish or didn't settle, and at a charge of +4 the whole cell rearranged. Started from the same rearrangement, the perfect supercell gains nothing that matters in PBEsol, so the rearrangement is the defect's own, and reaches too far for this cell.", "The study goes on without counting those runs of the defect, so none of the numbers below is settled. As the Fermi level rises through the gap, the defect's charge goes from +3 to +1, then 0, then −1. (+3/+1) lies 1.80 eV above the valence-band top and 2.95 eV below the conduction-band bottom. It takes more than one electron at once (negative U), and there the charge +2 lies 0.62 eV higher. (+1/0) lies 1.84 eV above the valence-band top and 2.92 eV below the conduction-band bottom. (0/−1) lies 4.31 eV above the valence-band top and 0.45 eV below the conduction-band bottom.", "At a charge of −1, with one unpaired electron and 50% of the atoms' spin on one C, two O and two Te, it has 1 O at 1.21 Å, where O had 1 Te at 1.86 Å and 2 K at 2.71 to 2.75 Å (of which 2 K are now 3.68 to 5.20 Å away and 1 Te is now 2.51 Å away), and lies 2.1 Å off the site, and one Te atom has moved 0.9 Å off its site. At a charge of 0, it has 1 O at 1.20 Å, where O had 1 Te at 1.86 Å and 2 K at 2.71 to 2.75 Å (of which 2 K are now 3.63 to 5.13 Å away and 1 Te is now 2.47 Å away), and lies 2.0 Å off the site, and one Te atom has moved 0.9 Å off its site. At a charge of +1, with one unpaired electron and 73% of the atoms' spin on one C, one O and one Te, it has 1 O at 1.20 Å, where O had 1 Te at 1.86 Å and 2 K at 2.71 to 2.75 Å (of which 2 K are now 4.21 to 5.24 Å away and 1 Te is now 2.15 Å away), and lies 2.4 Å off the site. At a charge of +3, with one unpaired electron and 93% of the atoms' spin on one Te and two O, it has 2 O at 1.24 Å, where O had 1 Te at 1.86 Å and 2 K at 2.71 to 2.75 Å (of which 2 K are now 3.79 to 4.46 Å away and 1 Te is now 2.19 Å away), and lies 1.7 Å off the site, and 3 O atoms have moved 2.2 to 3.0 Å off their sites.", "Formation energy, not settled: 5.01 eV with the Fermi level in mid-gap (−0.44 eV at the valence-band top and 4.56 eV at the conduction-band bottom), under the conditions of growth that favour the defect most, with chemical potentials, counted from the elements at 0 K, of −1.71 eV for C and −1.85 eV for O, in equilibrium with solid K₂Te₅ (structure by analogy), solid K₂Te₃ from the Materials Project and solid K₂CO₃ from the Materials Project. Where the energy is below zero, the defect would form until it had moved the Fermi level.", "At a charge of +1 the defect can capture an electron from the conduction-band bottom, which frees 2.92 eV. Its luminescence isn't settled, since its levels aren't, so these numbers are only for information. The atoms then move, by 10.7 amu^½ Å in mass-weighted distance, and give 1.12 eV to phonons, so the emission peaks at 1.80 eV. Of that relaxation, 0.33 eV is the correction for the cell's size, mostly for the ions' polarisation beyond it. The motion and its forces are only those within the cell. By the forces that set off that motion, the phonons' mean energy is 66 meV, and so the Huang–Rhys factor is 17. That makes the band 0.64 eV wide at half its height in the cold, and 0.69 eV at 300 K. The two states' parabolas cross 0.73 eV up, which is the classical barrier to capture without light. Any error in HSE06's gap passes into these energies.", "At a charge of +4 and +2 at least one starting structure didn't settle, or rearranged the whole cell, and is left out.", "These further numbers aren't settled. Another state at a charge of +4 isn't counted, since the whole cell rearranged. If it is counted, then by r²SCAN's own states, at +4, +3, +2, +1, 0, −1 and −2, the uncounted state at a charge of +4 misses being stable by 1.13 eV.", "At a charge of −1, 0 and +1 it has moved so far that it is really an interstitial beside a vacancy. Only the nearest neighbours are listed, so longer bonds may be left out.", "Another form of this crystal is 3 meV per atom lower, so this one may be unstable to a distortion that this supercell can't hold."]}, "run_times": {"this_property": ["Our DFT code, r²SCAN single point (12 atoms, 4×4×4 k-mesh): 8 s on 4 vCPUs (AMD EPYC).", "Our DFT code, HSE06 single point with band energies (12 atoms, 3×3×3 k-mesh, bands at 3 k-points): 43 s on 16 vCPUs (AMD EPYC).", "Our DFT code, r²SCAN single point with band energies (12 atoms, 81 k-points, bands at 4 k-points): 9 s on 4 vCPUs (AMD EPYC).", "Our DFT code, r²SCAN DFPT Γ-point phonons, permittivity and Born charges with their ground state (12 atoms, 4×4×4 k-mesh, further k-points of its own for the field's response): 24 s on 16 vCPUs (AMD EPYC).", "pydefect, finite-size charge corrections, 31 runs: 1 to 4 s each on 4 vCPUs, summing to 71 s.", "Its runs, timed or not, include those on the perfect crystal, and any on an element, but not those behind its hull of competing phases."]}}